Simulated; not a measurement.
{"formula": "Zr4PdPt", "space_group": "Cmmm", "property": "Bader charges", "method": {"name": "r²SCAN, with Bader's analysis of the density", "program": "our DFT code", "known_error": "In our tests on over 100 crystals, our DFT code's and VASP's mean charges of an element differed by 0.01 e in the median, and by about 0.3 e at most, in perchlorates, where our DFT code's match a calculation with all the electrons."}, "notes": ["A Bader charge is not an oxidation state: in a salt it's usually smaller, and in an alloy it also counts how the atoms share the space.", "Our own script averages the atoms' charges, and gives any maximum of the density on a bond between two like atoms of a non-metal or metalloid to those atoms.", "Electrons between the atoms, as in an electride, count as an atom's unless the density has a maximum there.", "The values leave out spin–orbit coupling."], "caution": "Some of these results are doubtful; see the notes after them.", "structure": {"cell": {"a": 4.736, "b": 10.679, "c": 4.737}, "sites": [["Zr", "4i", 0, 0.3441, 0], ["Zr", "4j", 0, 0.1561, 0.5], ["Pd", "2a", 0, 0, 0], ["Pt", "2c", 0.5, 0, 0.5]], "relaxed_in": "r²SCAN", "starting_structure": "a calculated one from the Open Quantum Materials Database"}, "values": {"mean_charges_e": {"Zr": null, "Pd": -1.42, "Pt": -1.97}, "mean_basin_volumes_Å3": {"Zr": 17.1, "Pd": 22.6, "Pt": 26.1}, "electrons_outside_the_atoms_per_formula_unit": null}, "ground_state": {"method": "r²SCAN", "program": "our DFT code", "energy_above_hull_meV_per_atom": 15, "magnetic_order": "none"}, "notes_on_the_results": {"notes": ["The density has maxima away from the nuclei, whose 0.49 electrons per formula unit belong to no atom.", "Some are so faint that a small change of the density could remove them. Zr has +0.97 e with them and about +0.85 without, so its charge is not settled.", "The basins leave out 2% of the cell, where the density is under 0.001 electrons per bohr³ or belongs to no atom.", "The remaining notes are on the crystal's structure and ground state.", "Another structure of this formula, one from Alexandria in space group P4/mcc, lies 8 meV per atom below the crystal."]}, "run_times": {"this_property": ["Our DFT code, r²SCAN single point with Bader charges (6 atoms, 864 k-points): 30 s on 4 vCPUs (AMD EPYC)."]}}